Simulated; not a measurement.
{"formula": "TaNiZn", "space_group": "P-62m", "property": "optical response and colour of a metal", "method": {"name": "r²SCAN", "program": "dft", "known_error": "In our tests on 21 metals, its reflectance near 633 nm missed the measured one by 4 percentage points in the median, but by 19 to 28 in copper, TiN and AuAl₂, and in an earlier test by 38 in VN."}, "notes": ["The spectrum is that of independent particles, without local fields or spin–orbit coupling. The free electrons' damping isn't calculated, but taken as 0.1 eV. The transitions between bands are smeared by 0.1 eV, and their lifetimes, which would smooth peaks and dips, are left out.", "A reflectance is a flat surface's at normal incidence, and the colour is that of its mirror reflection in daylight. They and ε are means over polarisations. The film is free-standing and has that mean ε, and the sunlight is AM1.5G. The sphere is far smaller than the wavelength, and a value for a range is a mean over photon energy. The dip is the lowest clear local minimum from 390 to 750 nm, and its place is only rough.", "The lowest plasmon is taken as the first energy at which ε₁ rises through zero with an ε₂ under 2, or under 5 if that zero is sharp. The strongest peak of energy loss can lie far higher. Over 8 eV ε₁ often grazes zero, so the plasmon can be many eV wide, and another zero could have counted. Its energy hasn't been tested against measurement."], "caution": "Some of these results are doubtful; see the notes after them.", "structure": {"cell": {"a": 7.142, "c": 2.787}, "sites": [["Ta", "3f", 0.3754, 0, 0], ["Ni", "1a", 0, 0, 0], ["Ni", "2d", "1/3", "2/3", 0.5], ["Zn", "3g", 0.7124, 0, 0.5]], "relaxed_in": "r²SCAN", "starting_structure": "a calculated one from the Alexandria database"}, "values": {"unscreened_plasma_energy_of_free_electrons_eV": 3.84, "least_unscreened_plasma_energy_over_polarisations_eV": 1.71, "polarisation_of_plasmon_and_onset": "along c", "lowest_plasmon_eV": 16.7, "interband_onset_eV": null, "reflectance_percent": {"450 nm": 55, "550 nm": 55, "633 nm": 55, "650 nm": 55}, "permittivity_at_633_nm": {"ε1": 7.7, "ε2": 26}, "dip_in_reflectance": {"wavelength_nm": 500, "reflectance_percent": 53}, "interband_ε2": {"0.5 eV": 35, "0.75 eV": 39, "1 eV": 33, "1.25 eV": 28, "1.5 eV": 26, "2 eV": 26, "3 eV": 22, "5 eV": 9.5}, "colour_CIELAB": {"L*": 79, "a*": 1, "b*": 0, "C*": 1}, "sunlight_absorbed_by_an_opaque_piece_percent": 42, "daylight_through_a_10_nm_film_percent": 17, "width_of_hyperbolic_range_eV": 0.0, "absorption_of_a_small_sphere_in_water_um2_per_um3": {"400 to 700 nm": 10, "700 to 1350 nm": 4.2}, "mean_interband_ε2_from_800_to_2500_nm": 32}, "ground_state": {"method": "r²SCAN", "program": "dft", "energy_above_hull_meV_per_atom": 49, "magnetic_order": "none"}, "notes_on_the_results": {"notes": ["The free electrons' plasma energy is 3.84 eV (1.7 across c and 6.2 along c). The plasmon is given for light polarised along c, where the crystal conducts best. That polarisation's ε₁ first rises through zero at 1.95 eV, but with an ε₂ of 20 that is too damped to count as a plasmon. The lowest zero that is sharp, or has little loss, is the plasmon at 16.70 eV.", "For light polarised along c, the ε₂ of the transitions between bands is already over 1 at 0.3 eV, the lowest energy that is looked at, so no onset is given. A clear window, in which it stays under 1 just above the plasmon, is looked for only where the plasmon lies under 5 eV.", "The absorption of a small sphere of it in water has no strong, clear peak between 0.5 and 5 eV, but rises to 56 μm² per μm³ by 5 eV. The sphere's plasmon needs ε₁ near −3.5 and a small ε₂.", "From 0.3 eV, the lowest energy that is looked at, to 1.95 eV, ε₁ is negative for one polarisation and positive for another, and that is the widest of several such stretches. But to count as hyperbolic it has to be larger in size than ε₂ in both, and no such range is 0.05 eV wide. Within that stretch it comes nearest at 0.60 eV, where ε is 29 + 41i across c and −74 + 38i along c.", "Its free electrons move almost only along one direction. Such a metal often opens a gap by a Peierls distortion, which needs a larger cell or less symmetry than the relaxation allows."]}, "run_times": {"this_property": ["r²SCAN single point with independent-particle optics (9 atoms, 576 k-points, 135 bands, k·p interpolation between the k-points): 97 s on 4 vCPUs (AMD EPYC)."]}}